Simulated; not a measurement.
{"formula": "Fe2O(PO4)", "space_group": "Pnma", "property": "orbital make-up of the electronic states", "method": {"name": "r²SCAN+U (U = 2.5 eV on Fe), with Löwdin's projections of the states", "program": "our DFT code", "known_error": "In our tests on eleven compounds of Cr to Ni, VASP's U, which acts on other orbitals than our DFT code's, gave the d states 1 to 9 points more of the valence edge, in one made the lowest empty state another band's, and moved the d states' centre up by up to 0.4 eV and the anion's p down by up to 0.6 in the five where those were compared, while another choice of orbitals often changes a share by 10 to 60% of itself."}, "notes": ["Our DFT code projects the states on free atoms' orbitals, made orthogonal by Löwdin's method, and our own script averages over energy, so counts and shares are approximate.", "A shell's centre is the mean energy of the middle 80% of its filled states, over all its element's atoms, and its marks are the means around their 10% and 90% points. Its count includes its share of the bonds, so a formally empty shell has one too.", "What a shell has below the lowest energy that is counted, as in the 2s bands of N, O and F, is left out, so its count can be short.", "Energies are from the valence-band top, and states are counted down to −12 eV. A shell may have gaps between its marks, so its centre is a mean and needn't be a level. Weight in a distant band can pull a mark far out, and the centre too.", "The U lowers the filled states of the shell that it acts on and raises the empty ones, so these figures depend on its size.", "The shares of the highest filled and the lowest empty state are means over any states that are degenerate with them. Those within 0.3 eV can differ, since a flatter band nearby can outweigh that state.", "The rest of the states lies in shells that aren't named, such as most elements' outer s, or in no orbital, as between the atoms. Most metals' empty p shells aren't projected on, so their neighbours' counts and shares take in part of that weight.", "The remaining notes are on the crystal's structure and ground state.", "In our tests on oxides, the gap in r²SCAN with a U missed measured ones by 0.5 eV on average, and was about as often too wide as too narrow.", "r²SCAN+U can choose the wrong magnetic order, or give one to a crystal that really has none."], "caution": "The crystal's structure or ground state is in some doubt; see the notes after the results.", "values": {"filled_shells": {"Fe 3d": {"electrons_per_atom": 5.9, "centre_eV": -4.95, "lower_mark_eV": -8.2, "upper_mark_eV": -1.0}, "P 3p": {"electrons_per_atom": 1.0, "centre_eV": -6.92, "lower_mark_eV": -8.6, "upper_mark_eV": -4.0}, "O 2p": {"electrons_per_atom": 5.1, "centre_eV": -4.5, "lower_mark_eV": -8.2, "upper_mark_eV": -2.0}}, "shares_within_0.3_eV_of_the_valence_band_top_percent": {"Fe 3d": 90, "O 2p": 8, "the rest": 1}, "shares_within_0.3_eV_of_the_conduction_band_bottom_percent": {"Fe 3d": 89, "O 2p": 8, "the rest": 2}, "shares_of_the_highest_filled_state_percent": {"Fe 3d": 88, "O 2p": 11, "the rest": 1}, "shares_of_the_lowest_empty_state_percent": {"Fe 3d": 93, "O 2p": 4, "P 3p": 1, "the rest": 2}}, "structure": {"cell": {"a": 7.473, "b": 6.427, "c": 7.461}, "sites": [["Fe", "4a", 0, 0, 0], ["Fe", "4c", 0.1612, 0.25, 0.2883], ["P", "4c", 0.3782, 0.25, 0.8726], ["O", "4c", 0.0509, 0.25, 0.5211], ["O", "4c", 0.213, 0.25, 0.9983], ["O", "4c", 0.4019, 0.25, 0.3629], ["O", "8d", 0.1328, 0.5583, 0.249]], "relaxed_in": "r²SCAN+U (U = 2.5 eV on Fe)", "starting_structure": "a calculated one from the Open Quantum Materials Database"}, "ground_state": {"method": "r²SCAN+U", "program": "our DFT code", "energy_above_hull_meV_per_atom": 1, "magnetic_order": "antiferromagnetic"}, "notes_on_the_results": {"notes": ["The remaining notes are on the crystal's structure and ground state.", "The electrons with a U may settle in several states, and this is the lowest that a search found in this cell."]}, "run_times": {"this_property": ["Our DFT code, r²SCAN+U single point with density of states (32 atoms, 4×4×4 k-mesh, 576-point k-mesh for the density of states, spin-polarised): 3.6 min on 16 vCPUs (AMD EPYC)."]}}